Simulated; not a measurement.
{"formula": "NiPtO4", "space_group": "Cmmm", "property": "phonon spectrum", "method": {"name": "harmonic phonons by finite displacements in r²SCAN+U", "program": "The DFT code for the forces and phonopy 4.13 for the interpolation, with our own scripts for the force constants and sums", "known_error": "In our tests on crystals that r²SCAN makes magnetic metals, the highest optical frequency at Γ, without any longitudinal shift, was typically 4% from the measured one and at worst 19% (12 crystals), but it gave a stable ferromagnet (hcp Co) a large imaginary mode in two programs."}, "notes": ["The force constants are from frozen waves at 10 distinct wavevectors, on a superlattice that is at least 12 Å across.", "In its magnetic state the force constants repeat in a cell 2 times the primitive one, in which modes are counted.", "The electrons are smeared by 0.15 eV, which weakens any anomaly that comes from the Fermi surface.", "The modes are counted in a larger cell than the crystal's primitive one, and each wave holds several of the crystal's own. So Γ, the zone's boundary and a wave that doubles the cell are here the larger cell's, and no frequency counts as the crystal's value at one of those.", "The sums over the modes are given whether or not the crystal survives to each temperature, and leave out anharmonicity, thermal expansion, the electrons' part and the spins' part.", "The k-points can move a metal's low modes far: in our tests a denser mesh raised one by half in one metal, and made a large imaginary one real in another.", "The spectrum is that of this magnetic state, and weak moments that the real metal lacks could hide an instability.", "An instability that the Fermi surface causes between the calculated wavevectors could be missed, as could a weak one to a uniform strain.", "The Debye temperature is that of a Debye spectrum with the same mean frequency, and can lie far from the usual one, which rests on the sound waves.", "Wavevectors q are in the reciprocal axes of the conventional cell.", "The values leave out spin–orbit coupling.", "The remaining notes are on the crystal's structure and ground state.", "The magnetic orders were compared without spin–orbit coupling, which is strong on Pt, and can change which is lowest.", "r²SCAN+U can choose the wrong magnetic order, or give one to a crystal that really has none."], "caution": "Some of these results are doubtful; see the notes after them.", "values": {"has_imaginary_modes": false, "highest_frequency_cm-1": 739, "dispersion_in_the_larger_cell_cm-1": {"(ζ, 0, 0)": {"ζ = 0": [0, 0, 0, 73, 95, 98, 110, 173, 184, 204, 211, 231, 269, 281, 288, 337, 349, 370, 379, 389, 419, 420, 573, 578, 581, 592, 618, 618, 630, 639, 663, 666, 686, 691, 692, 707], "ζ = 1/4*": [24, 43, 85, 92, 93, 114, 128, 162, 172, 197, 224, 231, 260, 271, 283, 336, 348, 371, 380, 385, 451, 452, 569, 574, 578, 579, 616, 620, 624, 633, 665, 668, 687, 692, 706, 716], "ζ = 1/2": [54, 55, 75, 78, 142, 142, 157, 158, 161, 178, 229, 235, 252, 253, 279, 333, 347, 374, 378, 381, 493, 494, 548, 549, 576, 577, 613, 619, 624, 625, 667, 672, 689, 690, 720, 724]}, "(0, ζ, 0)": {"ζ = 0": [0, 0, 0, 73, 95, 98, 110, 173, 184, 204, 211, 231, 269, 281, 288, 337, 349, 370, 379, 389, 419, 420, 573, 578, 581, 592, 618, 618, 630, 639, 663, 666, 686, 691, 692, 707], "ζ = 1/4*": [21, 41, 64, 68, 88, 116, 127, 176, 183, 192, 201, 221, 272, 280, 295, 331, 352, 364, 386, 391, 420, 420, 574, 578, 579, 595, 614, 626, 627, 645, 664, 665, 674, 679, 706, 710], "ζ = 1/2": [46, 46, 70, 70, 117, 117, 161, 161, 180, 180, 198, 198, 278, 278, 313, 313, 359, 359, 392, 392, 420, 420, 576, 576, 587, 587, 617, 617, 644, 644, 665, 665, 667, 667, 712, 712]}, "(0, 0, ζ)": {"ζ = 0": [0, 0, 0, 73, 95, 98, 110, 173, 184, 204, 211, 231, 269, 281, 288, 337, 349, 370, 379, 389, 419, 420, 573, 578, 581, 592, 618, 618, 630, 639, 663, 666, 686, 691, 692, 707], "ζ = 1/4*": [96, 99, 112, 123, 188, 196, 196, 206, 220, 229, 233, 255, 262, 270, 304, 323, 329, 336, 338, 368, 474, 486, 555, 560, 577, 580, 611, 624, 626, 628, 638, 639, 661, 669, 715, 719], "ζ = 1/2": [153, 168, 170, 176, 188, 197, 205, 227, 245, 248, 261, 270, 273, 285, 321, 322, 335, 336, 336, 353, 495, 500, 505, 519, 566, 567, 577, 581, 602, 610, 618, 625, 685, 693, 730, 735]}}, "density_of_states": {"bin_width_cm-1": 40, "percent_of_modes": [0, 1, 4, 6, 8, 9, 8, 6, 10, 3, 1, 2, 3, 4, 9, 10, 8, 4, 4]}, "mean_frequency_cm-1": 401, "mean_frequency_by_element_cm-1": {"Ni": 253, "Pt": 208, "O": 486}, "debye_temperature_of_the_mean_frequency_K": 769, "widest_gap_cm-1": 14, "branch_groups": [{"branches": 20, "range_cm-1": [0, 392], "kinetic_energy_percent": {"O": 44, "Ni": 28, "Pt": 27}}, {"branches": 16, "range_cm-1": [406, 739], "kinetic_energy_percent": {"O": 94}}], "zero_point_energy_meV_per_atom": 74.6, "vibrational_free_energy_meV_per_atom": {"50 K": 74, "100 K": 73, "200 K": 66, "298 K": 53, "600 K": -24, "1000 K": -180}, "vibrational_entropy_J_per_K_mol_atoms": {"50 K": 0.7, "100 K": 3.4, "200 K": 10.3, "298 K": 16.6, "600 K": 31.1, "1000 K": 43.1}, "isochoric_heat_capacity_J_per_K_mol_atoms": {"50 K": 1.9, "100 K": 6.4, "200 K": 13.7, "298 K": 18.0, "600 K": 22.7, "1000 K": 24.1}, "isochoric_specific_heat_at_298_K_J_per_g_K": 0.34, "mean_on_site_force_constant_N_per_m": {"Ni": 255, "Pt": 740, "O": 253}, "rms_displacement_along_one_axis_at_298_K_Å": {"Ni": 0.06, "Pt": 0.049, "O": 0.074}, "rms_displacement_along_one_axis_at_0_K_Å": {"Ni": 0.036, "Pt": 0.024, "O": 0.052}, "rms_displacement_by_axis_at_298_K_Å": {"Ni": {"a": 0.058, "b": 0.067, "c": 0.053}, "Pt": {"a": 0.05, "b": 0.054, "c": 0.044}, "O": {"a": 0.076, "b": 0.081, "c": 0.063}}}, "structure": {"cell": {"a": 6.255, "b": 6.547, "c": 3.062}, "sites": [["Ni", "2a", 0, 0, 0], ["Pt", "2c", 0.5, 0, 0.5], ["O", "4h", 0.1945, 0, 0.5], ["O", "4i", 0, 0.31, 0]], "relaxed_in": "r²SCAN+U (U = 2.4 eV on Ni)", "starting_structure": "a calculated one from the Open Quantum Materials Database"}, "ground_state": {"method": "r²SCAN+U", "program": "dft", "energy_above_hull_meV_per_atom": 41, "magnetic_order": "antiferromagnetic", "kind_of_order_is_decided_in_this_method": false}, "notes_on_the_results": {"notes": ["At Γ the optical modes are at 73, 95, 98, 110, 173, 184, 204, 211, 231, 269, 281, 288, 337, 349, 370, 379, 389, 419, 420, 573, 578, 581, 592, 618, 618, 630, 639, 663, 666, 686, 691, 692 and 707 cm⁻¹.", "On the zone's boundary, where a wave doubles the cell, the lowest mode at each point is 46 cm⁻¹ at q = (0, 1/2, 0), 54 cm⁻¹ at q = (1/2, 0, 0), 82 cm⁻¹ at q = (1/2, 1/2, 0), 153 cm⁻¹ at q = (0, 0, 1/2), 167 cm⁻¹ at q = (1/2, 0, 1/2), 168 cm⁻¹ at q = (1/2, 1/2, 1/2) and 168 cm⁻¹ at q = (0, 1/2, 1/2). The softest has 64% of its kinetic energy on Pt, 19% on O and 17% on Ni, and moves the atoms mostly along a.", "It's calculated as a metal, without LO–TO splitting, so if the real crystal has a gap, the top of each band of modes may be too low.", "The forces are those of its calculated antiferromagnetic order at 0 K.", "The dispersion's lines are in the reciprocal axes of the conventional cell, and run from Γ up to the wave that doubles the cell in which modes are counted, so each point also has the modes that are folded onto it. A point with * is interpolated, which is least sure for the lowest branches, and can make a real mode imaginary. The moments make some equivalent directions unlike. Each line is only one of those, and its indices don't say which.", "The remaining notes are on the crystal's structure and ground state.", "The crystal's relaxation began in space group P2/m with 6 atoms in the primitive cell, and ended within 0.03 Å of the higher symmetry of space group Cmmm.", "The magnetic order is undecided, since the lowest states are too close to rank with confidence.", "In its magnetic order, a distortion shifts atoms by up to 0.04 Å, which is averaged out in the structure that is given.", "The crystal comes out as a metal with its U, which suits insulators: a U favours moments, and an order of charges or orbitals that would open a gap can be missed.", "Spin–orbit coupling takes the ground state's density of states at the Fermi level from 0.11 to 0.14 per eV per atom."]}, "run_times": {"this_property": ["r²SCAN+U single point, 135 runs (spin-polarised): from 18 s (24 atoms, 256 k-points) to 11 min (96 atoms, 64 k-points) on 16 vCPUs, summing to 7.5 h.", "phonopy, phonon spectrum and thermal properties from given force constants (12 atoms): 2 s on 4 vCPUs (AMD EPYC).", "phonopy, phonon density of states from given force constants (12 atoms): 2 s on 4 vCPUs (AMD EPYC).", "phonopy, phonon dispersion from given force constants (12 atoms): 1 s on 4 vCPUs (AMD EPYC).", "Together these used 119 vCPU-hours."]}}